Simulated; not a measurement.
{"formula": "Bi4SeS5", "space_group": "C2/m", "property": "point defect", "of": {"defect": "S vacancy", "site": ["S", "4i", 0.3327, 0, 0.6524]}, "method": {"name": "DD-RSH-CAM supercell at one k-point, with the atoms held where r²SCAN+rVV10 left them after a search in PBEsol, and corrected for its size", "program": "VASP 6.6.1, with our DFT code for the band gap and the permittivities, and pydefect 0.10.1 for the correction", "known_error": "Seven anion vacancies' levels were 0.2 eV from measured ones on average."}, "notes": ["A shallow level's depth isn't the hybrid's own, since the model takes its mass and permittivity from the study in r²SCAN.", "The remaining notes are on the crystal's structure and ground state.", "The ground state's two gaps alone don't show whether spin–orbit coupling has inverted the bands.", "Without spin–orbit coupling, the gap in r²SCAN+rVV10 of a compound of Pb, Bi or Po can be far wider than the real one, as it is in PbTe and Bi₂Te₃.", "With spin–orbit coupling a gap in r²SCAN+rVV10 is usually too narrow, unless the bands are inverted, so it needn't be nearer the real one than the gap without."], "caution": "Some of these results are doubtful; see the notes after them.", "values": {"host_band_gap_eV": 0.9, "stable_charges": [2, 1, 0], "further_charges_may_be_stable": true, "transition_levels": [{"charges": "+2/+1", "above_valence_band_eV": 0.9, "below_conduction_band_eV": 0.0, "kind": "shallow donor"}, {"charges": "+1/0", "above_valence_band_eV": 0.9, "below_conduction_band_eV": 0.0, "kind": "shallow donor"}]}, "structure": {"cell": {"a": 17.618, "b": 4.066, "c": 8.15, "beta": 105.84}, "sites": [["Bi", "4i", 0.1827, 0, 0.1146], ["Bi", "4i", 0.4844, 0, 0.7229], ["Se", "2a", 0, 0, 0], ["S", "2c", 0, 0, 0.5], ["S", "4i", 0.3377, 0, 0.1353], ["S", "4i", 0.3327, 0, 0.6524]], "relaxed_in": "r²SCAN+rVV10", "starting_structure": "a calculated one from the Alexandria database"}, "ground_state": {"method": "r²SCAN+rVV10", "program": "our DFT code", "energy_above_hull_meV_per_atom": 102, "magnetic_order": "none"}, "notes_on_the_results": {"notes": ["Charges from +2 to 0 were calculated, in a supercell of 50 atoms whose images lie 10.7 Å apart. There, at one mean-value k-point, away from Γ, VASP relaxed nine defect structures with PBEsol, and then, with r²SCAN+rVV10, the best at each charge that the defect held. A relaxation stops, often at its first step in the second functional, once it is predicted to gain under 4 meV more in the first or 8 meV in the second, and that gain is counted. One that runs out of steps may have up to 50 meV left. The size correction (after Kumagai and Oba) uses a static permittivity of 62 to over 200 by axis. Of three sites it is on the one that is lowest at a charge of +2, by 0.42 and 0.98 eV in PBEsol. Its other charges were started only there, and on another site its levels may differ.", "VASP then ran DD-RSH-CAM on three of the defect's structures and on the perfect cell, with the atoms held. Those are the states that were stable in r²SCAN or might become so, and the hybrid hasn't tested any other charge. The valence-band top is the perfect cell's highest level, moved by r²SCAN's step from its k-point to the true top, and the gap of 0.9 eV is DD-RSH-CAM's by our DFT code. These values leave out spin–orbit coupling, which narrows the ground state's gap by 0.48 eV. DD-RSH-CAM's share of exact exchange falls from 100% at short range to 6% at long range, which is the inverse of the crystal's electronic permittivity, and is half way between at 0.4 Å.", "As the Fermi level rises through the gap, the defect's charge goes from +2 to +1, then 0. (+2/+1) is shallow: no deeper state of its electron was found, and a hydrogen-like model with a calculated band mass of 0.23 free-electron masses binds it by under 0.01 eV. (+1/0) is shallow: no deeper state of its electron was found, and a hydrogen-like model with a calculated band mass of 0.23 free-electron masses binds it by under 0.01 eV. No negative state was found to be stable in the gap.", "Counting from the valence-band top, the study from r²SCAN+rVV10's energies, in HSE06's gap of 1.0 eV, has (+2/+1) shallow, under 0.01 eV from the conduction-band bottom by a hydrogen-like model; (+1/0) shallow, under 0.01 eV from the conduction-band bottom by a hydrogen-like model.", "At a charge of +2, its 3 nearest Bi (at first 2.57 to 2.85 Å away) move by 0.1 to 0.6 Å outwards.", "In DD-RSH-CAM some of the charge is in a band at a charge of +1, so that state is left out.", "No run was made at a negative charge, since the search stops where PBEsol shows no level of the defect's own for more electrons, so such a state isn't ruled out.", "These further numbers aren't settled. A state at a charge of +1 isn't counted, since some of the charge is in a band. If it is counted, then by DD-RSH-CAM's own states, at +2, +1 and 0, (+2/+1) lies 0.37 eV inside the conduction band. The energy of so spread an electron depends on the cell. At its one k-point, the perfect crystal's lowest empty level lies 0.35 eV above the conduction-band bottom, and the electron gains up to 0.11 eV by exchange with itself."]}, "run_times": {"this_property": ["Our DFT code, r²SCAN DFPT permittivity and Born charges with their ground state (10 atoms, 96 k-points, 1,024-point k-mesh for the density and further k-points of its own for the field's response): 3.9 min on 16 vCPUs (AMD EPYC).", "Our DFT code, RPA@r²SCAN dielectric matrix at one q-point with its ground state (10 atoms, 3 k-points, 1,172 empty bands, 150 eV screening cutoff): 23 s on 16 vCPUs (AMD EPYC).", "Our DFT code, DD-RSH-CAM single point (10 atoms, 80 k-points): 3.4 min on 16 vCPUs (AMD EPYC).", "Our DFT code, DD-RSH-CAM's screened stand-in single point with band energies (10 atoms, 80 k-points, bands at 7 k-points): 5.5 min on 16 vCPUs (AMD EPYC).", "Our DFT code, r²SCAN single point, 2 runs (10 atoms): 6 s (36 k-points) and 20 s (160 k-points) on 4 vCPUs (Intel Xeon).", "Our DFT code, r²SCAN single point with band energies, 3 runs (10 atoms, 96 k-points): from 10 s (bands at 15 k-points) to 59 s (bands at 157 k-points) on 4 vCPUs (Intel Xeon), summing to 97 s.", "Our DFT code, HSE06 single point with band energies (10 atoms, 80 k-points, bands at 7 k-points): 4.8 min on 16 vCPUs (AMD EPYC).", "Our DFT code, r²SCAN single point with band energies (10 atoms, 80 k-points, bands at 4 k-points): 12 s on 4 vCPUs (AMD EPYC).", "Our DFT code, r²SCAN DFPT Γ-point phonons, permittivity and Born charges with their ground state (10 atoms, 96 k-points, 1,024-point k-mesh for the density and further k-points of its own for the field's response): 15 s on one H100 GPU.", "Our DFT code, r²SCAN DFPT Γ-point phonons with their ground state (10 atoms, 405 k-points): 34 min on 16 vCPUs (Intel Xeon 6975P-C).", "pydefect, finite-size charge corrections, 9 runs: 2 to 4 s each on 4 vCPUs, summing to 24 s.", "Its runs, timed or not, include those on the perfect crystal, and the semilocal search for the defect's structures."]}}